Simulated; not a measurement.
{"what": "Modifying a surface, as before an etch: NH₂ replaced by Br, on AlN(0001), with NH₂ on three in four of the top Al atoms and NH₃ on the rest", "coverage": "1 exchange in the cell, which is 1.0 per nm², or 1/12 for each (1×1) cell of the unreconstructed face", "series": "The coverage changes, through 1, 3, 6 and 9 in the cell.", "method": "Plane-wave PAW DFT in our DFT code, with a smooth cutoff centred on 570 eV, a Γ-centred 2×2 mesh, a dipole correction, and Gaussian smearing of 0.02 eV, extrapolated to zero. Slabs and gases were relaxed in r²SCAN+rVV10. RPBE, rev-vdW-DF2 and HSE06 are single points on the r²SCAN+rVV10 structures and lattice, and of those only rev-vdW-DF2 has dispersion. The cell keeps the untreated lattice, so a modified layer can be strained. Energies have no zero-point, thermal or spin–orbit terms, and none is a barrier. Each slab's energy had a search for lower electronic states, spin-polarised ones included (a lighter one in HSE06). Each gas is the lowest of a few shapes, in each functional's own lowest spin, which needn't be the measured ground state.", "starting_surface": "Al₄₈H₃₆N₆₀, over 100.1 Å². The slab was cut from the bulk crystal, with 4 bilayers, and H on three in four of the back's N atoms, which fills its bands. The lowest 2 bilayers and those H are held. The best arrangements from annealing with the learned potential PET-MAD-S were at most 0.01 eV lower in DFT. The slab is undoped, so the field of the crystal's spontaneous polarisation isn't screened by carriers. Its lowest empty level lies at its back, which narrows its gap and can take an adsorbate's electron.", "search": "Basin hopping with short anneals, on the learned potentials PET-MAD-XS and PET-MAD-S (1.6), which have no spin, tried 4,357 structures, with the added atoms on the surface, in its bonds and beneath it. The lowest structures on like materials and with other added elements were also tried here, first on a learned potential. The surface's own atoms could move, but none was added or lost beyond the exchange, which fixes only the net composition. A structure didn't count if a molecule had come off (but for a hydride that hydrogen bonds hold), if two like added atoms had bonded, if one lay among the held atoms, or if it stood over 6 Å above the starting top. DFT calculated 16 of them and relaxed 16, with PET-MAD-S choosing the optimiser's steps. The lowest in this cell needn't be the real surface's form, nor one that it can reach.", "known_errors": "This surface's values haven't been checked against measurements. On elemental metals, r²SCAN+rVV10 overbound 14 measured adatoms by a mean 12% of their bonds (0.41 eV), and RPBE erred by 5%. Against nine measured enthalpies of reactions among main-group gases, the bare electronic energies were off by a mean 2% (0.16 eV) in r²SCAN+rVV10, 8% in RPBE, 5% in rev-vdW-DF2 and 2% in HSE06. Against four of tungsten's fluorides, which also lack spin–orbit coupling, r²SCAN+rVV10 overbound by a mean 7% (0.9 eV). Removal energies haven't been checked against measurements, and aren't etch rates. They can jump by several eV between coverages, with how well the hole heals. Of about 1,600 whose remaining atoms another calculation also reached, a fifth were over 10% lower with the rest in its lowest known form. RPBE's removal energies can be far below the others'. In one test each on Si, TiN and HfO₂, relaxing the slabs in RPBE at its own volume raised them by 1, 5 and 19% (up to 0.65 eV), which closed under a fifth of that difference. A second search, twice as hard and from another seed, ended over 0.05 eV a cell above or below the first in 3 of 78 plain overlayers, and in 33 of 76 rebuilt layers. Those 33 differed by a median 3% of the mean reaction energy (0.04 eV), and four by over 10%. On the same structures and one k-point, VASP differed from our DFT code by a mean 0.7% in both 173 reaction energies (0.01 eV) and 100 removal energies (0.03 eV).", "lowest_structure_in_r²SCAN+rVV10": "The added atoms lie on the surface, and break none of its back bonds.", "reaction_energies_eV (negative is downhill)": [{"reaction": "NH₂(surface) + HBr(g) → Br(surface) + NH₃(g)", "mean_from_the_starting_surface": {"r²SCAN+rVV10": -0.94, "RPBE": -0.78, "rev-vdW-DF2": -0.87, "HSE06": -0.9}, "methods_on_its_sign": "they agree"}, {"reaction": "NH₂(surface) + 1/2 Br₂(g) → Br(surface) + 1/2 N₂(g) + H₂(g)", "mean_from_the_starting_surface": {"r²SCAN+rVV10": -0.46, "RPBE": -0.45, "rev-vdW-DF2": -0.47, "HSE06": -0.34}, "methods_on_its_sign": "they agree"}], "the_modified_layer": {"about": "All in r²SCAN+rVV10, as means over each group. For the surface's own atoms, two numbers are the values before and after the modification. Bonds are judged by distance. A back bond joins two of the starting surface's atoms, other than H and terminal groups, and counts as broken once it's 25% longer or another atom has gone into it. ICOHP (more negative for a stronger covalent bond, and not a bond energy) and the bond order ICOBI come from our DFT code's own, still provisional projection, and compare only between bonds of the same elements. Bader's charges are left out where their basins are in doubt. Löwdin's depend on the projection, and show only trends.", "added_atoms": [{"atoms": "1 Br, bonded to 1 Al", "height_over_those_Å": 2.45, "Bader_charge_e": -0.78, "Löwdin_charge_e": -0.31, "Br–Al": {"length_Å": 2.45, "ICOHP_eV": -4.88, "ICOBI": 0.63}}], "lowest_and_highest_added_atom_over_the_starting_top_Å": [-0.04, -0.04], "mean_distance_to_the_nearest_like_added_atom_Å": {"Br": 10.75}, "the_surface's_atoms": [{"atoms": "1 Al, bonded to 1 Br of the added atoms", "rise_Å": -0.07, "Bader_charge_e": [2.5, 2.47], "change_of_Löwdin_charge_e": -0.09, "back_bonds_an_atom": {"before": 3.0, "kept": 3.0}, "kept_back_bonds": {"to": "N", "length_Å": [1.898, 1.87], "ICOHP_eV": [-5.57, -5.77], "ICOBI": [0.602, 0.649]}}], "broken_back_bonds_in_the_cell": 0}, "levels_eV": {"about": "The edges are the highest filled and lowest empty levels on the mesh, from the vacuum over the top face. The whole slab's are often states of its untreated back, so the upper half's take only levels with a third or more of their weight above about the starting slab's middle, and can jump by 1 eV or more as a level crosses that share. They are a thin slab's, which may be surface states, and aren't the bulk's ionisation energy or electron affinity.", "edges": {"r²SCAN+rVV10": {"before": {"whole_slab": [-5.17, -2.33], "upper_half": [-5.17, -0.79]}, "after": {"whole_slab": [-5.5, -2.93], "upper_half": [-5.5, -1.17]}}, "HSE06": {"before": {"whole_slab": [-5.81, -2.39], "upper_half": [-5.81, -0.76]}, "after": {"whole_slab": [-6.14, -3.0], "upper_half": [-6.14, -1.1]}}}, "rise_of_the_vacuum_level_over_the_held_atoms'_potential": {"r²SCAN+rVV10": 0.6, "RPBE": 0.57, "rev-vdW-DF2": 0.57, "HSE06": 0.61}}, "other_structures": {"others_that_r²SCAN+rVV10_relaxed_to_within_0.01_to_0.2_eV_a_cell": 7, "some_with_other_sites_or_bonds (which needn't be the next lowest)": [{"r²SCAN+rVV10_energy_above_this_one_eV_a_cell": 0.18, "added_atoms": "1 Br bonded to 1 Al. Broken bonds of the surface's own: 3."}]}, "structure": {"about": "Relaxed in r²SCAN+rVV10, in Cartesian Å, and without its 81 deepest atoms.", "cell": [[10.752, 0.0, 0.0], [-5.376, 9.311, 0.0], [0.0, 0.0, 31.0]], "added": ["Br 1.77 6.20 13.47"], "others": ["H -0.24 7.50 13.52", "H 1.92 3.83 13.51", "H 3.69 4.57 13.42", "H 9.09 1.86 13.41", "H 1.33 8.65 13.41", "H -1.53 8.49 13.40", "H 3.84 7.37 13.40", "H 8.04 0.24 13.39", "H 1.98 2.20 13.39", "H -3.44 8.49 13.39", "H 5.16 5.22 13.38", "H 7.12 5.34 13.37", "H 1.04 0.50 13.33", "H -1.07 5.53 13.32", "H -0.22 4.09 13.30", "H 7.22 2.20 13.30", "H 6.38 3.57 13.28", "H -2.81 6.72 13.27", "H 3.68 1.13 13.26", "H -0.08 2.04 13.25", "H 5.38 1.10 13.24", "H 4.56 2.58 13.21", "H 4.65 8.82 13.20", "H 5.51 7.34 13.19", "H -1.91 4.07 13.15", "N 1.88 0.09 12.94", "N 7.15 0.12 12.93", "N 4.58 4.53 12.93", "N 1.66 3.04 12.93", "N 9.89 1.46 12.93", "N 7.10 6.25 12.93", "N -1.01 7.77 12.93", "N 4.62 7.82 12.93", "N 7.24 3.15 12.92", "N -1.03 4.59 12.92", "N 4.53 1.59 12.91", "Al 1.79 3.09 11.10", "Al -0.91 7.77 11.09", "Al 7.17 0.01 11.09", "Al 4.49 4.64 11.09", "Al 1.80 0.01 11.08", "Al 9.85 1.55 11.08", "Al 7.16 6.20 11.08", "Al 7.17 3.10 11.07", "Al 1.79 6.21 11.02", "Al 4.49 7.77 11.00", "Al -0.92 4.65 10.99", "Al 4.49 1.55 10.98", "N 0.89 7.76 10.48", "N 0.90 4.66 10.48", "N 3.58 6.21 10.47", "N 0.90 1.55 10.46", "N 6.27 4.66 10.45", "N 3.58 3.11 10.45", "N 3.58 9.31 10.44", "N -1.79 9.31 10.44", "N -1.79 6.21 10.44", "N -4.47 7.76 10.44", "N 8.96 3.10 10.43", "N 6.28 1.55 10.43"]}, "beyond_DFT": {"method": "The RPA is exact exchange and the random-phase approximation's correlation on PBEsol's orbitals, in our DFT code, as single points without spin on the r²SCAN+rVV10 structures, and rSE adds renormalised single excitations. The slabs have one shifted k-point, or 2×2 where that needed a large correction, and 10 Å or more of vacuum, and the response a cutoff of 200 eV, with our DFT code's own corrections for the mesh and that cutoff. A 2×2 mesh moved three such energies by at most 2%, and six with large corrections by 1 to 22% (about 0.02 eV at most). 400 eV moved three on Si(100) by about 1%. These values haven't been checked against measurements.", "k_mesh": "1×1", "reaction": "NH₂(surface) + HBr(g) → Br(surface) + NH₃(g)", "mean_from_the_starting_surface_eV": {"RPA": -0.94, "RPA+rSE": -0.94}}, "run_times": ["r²SCAN+rVV10 relaxation of the starting surface in our DFT code, with other functionals' single points (144 atoms): 1,039 s on 16 vCPUs (Intel Xeon).", "r²SCAN+rVV10 relaxations of a gas in our DFT code, with other functionals' single points, 5 runs (2 to 4 atoms): 29 to 321 s each on 8 vCPUs (AMD EPYC).", "r²SCAN+rVV10 relaxations with the treatment undone, in our DFT code (144 atoms): 505 s on 16 vCPUs (AMD EPYC 9755).", "HSE06 single points in our DFT code, from r²SCAN+rVV10's states, 2 runs (142 to 144 atoms): 499 to 812 s each on 32 vCPUs (Intel Xeon).", "basin hopping on the learned potentials PET-MAD-XS and PET-MAD-S (1.6), 2 runs (142 atoms): 2,206 to 2,629 s each on 16 vCPUs (AMD EPYC).", "r²SCAN+rVV10 relaxations of a coverage's candidates in our DFT code, with other functionals' single points (142 atoms): 2,493 s on 16 vCPUs (Intel Xeon 6975P-C).", "relaxations with a learned potential, and not DFT, 2 runs (142 atoms): 2 s each on one shared H100.", "a look for atoms to remove, on the learned potential PET-MAD-S (1.6): 1 s on 16 vCPUs (Intel Xeon).", "the RPA on PBEsol's orbitals, in our DFT code, 2 runs (142 to 144 atoms): 36 s each on one H100.", "the RPA on PBEsol's orbitals, in our DFT code, 2 runs (2 to 4 atoms): 11 to 13 s each on one H200."]}